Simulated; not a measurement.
{"formula": "CoPd3", "space_group": "Pm-3m", "property": "electric field gradients and quadrupole couplings", "method": {"name": "r²SCAN", "program": "our DFT code", "known_error": "In our tests on 74 crystals, none a known magnet or with a U, 83 quadrupole couplings lay typically 10% from the measured ones, but small ones can be far off, and in four salts with nearly degenerate d orbitals Fe's Mössbauer splittings were mostly 1.6 to 3 times too large."}, "notes": ["The gradients are for atoms at rest. Vzz is the tensor's principal value of largest size. A coupling is the size of eQVzz/h, for the isotope's tabulated quadrupole moment Q (Stone, IAEA, INDC(NDS)-0833, 2021).", "The gradient at Pd is what is left of large parts that cancel. In our repeats of gradients over 0.3 × 10²¹ V/m² that passed our other checks, our DFT code's and VASP's sizes differed by over a quarter at 3 of 36 sites of Pd and 12 of 55 of Pt.", "The gradients are those of the magnetic state, whose order, uneven filling of the orbitals or slight distortion can give a site a gradient or an asymmetry that the structure's symmetry forbids. Where it makes a site's atoms differ, the largest is given. An NQR line leaves out the hyperfine field of that order, which would split it.", "The remaining notes are on the crystal's structure and ground state.", "r²SCAN puts the magnetic metals Cr, Fe and Co too low in energy beside many of their compounds, so one that has been made can seem unstable, most of all where that element is among its competing phases.", "r²SCAN can give a metal moments that are too large, or that the real one lacks, and can choose the wrong order."], "caution": "The crystal's structure or ground state is in some doubt; see the notes after the results.", "values": {"sites": {"Co": {"Vzz_1e21_V_per_m2": 0.0}, "Pd": {"Vzz_1e21_V_per_m2": -2.18, "asymmetry": 0.0, "Vzz_axis": "along ⟨100⟩", "isotope": "105Pd", "quadrupole_coupling_size_MHz": 34.8, "highest_NQR_line_MHz": 10.4}}}, "structure": {"cell": {"a": 3.847}, "sites": [["Co", "1a", 0, 0, 0], ["Pd", "3c", 0, 0.5, 0.5]], "relaxed_in": "r²SCAN", "starting_structure": "a calculated one from the Materials Project"}, "ground_state": {"method": "r²SCAN", "program": "our DFT code", "energy_above_hull_meV_per_atom": 30, "magnetic_order": "ferromagnetic"}, "notes_on_the_results": {"notes": ["Among the atoms of Pd, Vzz lies along 3 different directions.", "By Löwdin's projections, Pd's d orbitals hold 9.34 electrons, and dxy + dx²−y² − (dxz + dyz)/2 − dz² is +0.03, with z along the axis of Vzz. These counts move charge from anions to cations, so they compare only between sites with like neighbours, and to about 0.03 electron. A positive imbalance makes Vzz more positive, but uneven p orbitals, which aren't counted, often outweigh it.", "The remaining notes are on the crystal's structure and ground state.", "Another structure of this formula, one from Alexandria in space group P4/mmm, lies 25 meV per atom below the crystal."]}, "run_times": {"this_property": ["Our DFT code, r²SCAN single point with electric field gradients (4 atoms, 19,652 k-points, spin-polarised): 46 s on 16 vCPUs (AMD EPYC).", "Our DFT code, r²SCAN single point with electric field gradients (4 atoms, 6,750 k-points, spin-polarised): 85 s on 4 vCPUs (AMD EPYC).", "Our DFT code, r²SCAN single point (4 atoms, 3,456 k-points, spin-polarised): 46 s on 4 vCPUs (AMD EPYC).", "Together these used 21 vCPU-minutes."]}}